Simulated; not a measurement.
{"material": "amorphous Ge₂₂Ga₁₂Si₈Se₃₈.₃S₁₉.₇", "family": "chalcogenide glasses", "design": {"Ge": 22, "As": 0, "Sb": 0, "Si": 8, "Ga": 12, "chalcogens": {"Se": 66, "S": 34}}, "nominal_atomic_percent": {"Ge": 22, "Ga": 12, "Si": 8, "Se": 38.28, "S": 19.72}, "method": "A learned potential (a NEP fitted to r²SCAN-D3) cooled 16 melts of about 400 atoms from 1400 K at 0.5 K/ps in LAMMPS. The melts were cooled under 0.1 GPa, which was then released. The densities and neighbours are the potential's, at 300 K, over the 16 that stayed amorphous. The mean coordination counts an atom's neighbours, which lie within 1.18 times the sum of the covalent radii. The neighbours are counted in the same way. The rest are means over small cells, which the potential quenched faster. r²SCAN-D3 in the DFT code relaxed the atoms without spin, in a cell whose volume the potential had set, and HSE06 was run on the result. A gap lies between a cell's highest filled and lowest empty levels at Γ. The gap without tail states leaves about four orbitals per hundred atoms out of each band. The formation energy is from the elements' crystals, with no correction. The quench is many orders of magnitude faster than any real melt's, and the glass has no hydrogen or pores, so a deposited film may be denser or lighter. This composition may crystallise or unmix when it is really melted. In tests r²SCAN-D3 lowered the potential's resting cells by 20 to 75 meV/atom, so the potential's structures are approximate.", "check_against_measurements": {"summary": "This method's density was compared with 44 bulk chalcogenide glasses. It was 5% low on average and 12% low at worst, and a change between any two was off by 4.4% (root mean square). Between like glasses of one series it did no better than keeping the volume of an atom constant. The error follows the composition, for a reason that is unchecked. Ge–As–Se glasses with at most 25% Ge and at least 60% Se were 6 to 10% too light and GeS₂ 12%, while selenides with 33 to 40% Ge were within 2%, glasses with Ga within about 3%, and tellurides 0 to 5% too light. The number density is the same quantity over the known mean mass, so it has the same errors. No deposited film was compared, and nor was any gap, formation energy or coordination number.", "properties": {"density": {"bar": "met", "least_change_taken_as_resolved": "13%"}, "number density": {"bar": "met", "least_change_taken_as_resolved": "13%"}}}, "density_g_per_cm3": {"mean": 3.917, "standard_error": 0.007}, "atoms_per_nm3": {"mean": 37.363, "standard_error": 0.071}, "mean_coordination": {"mean": 2.932, "standard_error": 0.006}, "formation_energy_ev_per_atom": {"mean": -0.382, "standard_error": 0.005}, "r2scan_gap_ev": {"mean": 1.173, "standard_error": 0.05}, "r2scan_gap_without_tail_states_ev": {"mean": 1.975, "standard_error": 0.042}, "hse06_gap_ev": {"mean": 1.591, "standard_error": 0.054}, "hse06_gap_without_tail_states_ev": {"mean": 2.464, "standard_error": 0.035}, "each_glass_density_g_per_cm3": [3.951, 3.958, 3.889, 3.902, 3.936, 3.975, 3.896, 3.922, 3.859, 3.903, 3.933, 3.925, 3.929, 3.911, 3.903, 3.887], "neighbours": {"Ga": {"Ga": {"number": 0.008, "distance_angstrom": 2.848}, "Ge": {"number": 0.056, "distance_angstrom": 2.491}, "S": {"number": 1.064, "distance_angstrom": 2.326}, "Se": {"number": 2.876, "distance_angstrom": 2.442}}, "Ge": {"Ga": {"number": 0.031, "distance_angstrom": 2.491}, "Ge": {"number": 0.514, "distance_angstrom": 2.575}, "Si": {"number": 0.002, "distance_angstrom": 2.477}, "S": {"number": 0.728, "distance_angstrom": 2.38}, "Se": {"number": 2.04, "distance_angstrom": 2.51}}, "Si": {"Ge": {"number": 0.006, "distance_angstrom": 2.477}, "Si": {"number": 0.023, "distance_angstrom": 2.581}, "S": {"number": 2.1, "distance_angstrom": 2.137}, "Se": {"number": 1.895, "distance_angstrom": 2.291}}, "S": {"Ga": {"number": 0.647, "distance_angstrom": 2.326}, "Ge": {"number": 0.812, "distance_angstrom": 2.38}, "Si": {"number": 0.851, "distance_angstrom": 2.137}}, "Se": {"Ga": {"number": 0.902, "distance_angstrom": 2.442}, "Ge": {"number": 1.172, "distance_angstrom": 2.51}, "Si": {"number": 0.396, "distance_angstrom": 2.291}}}, "small_cells": {"asked": 6, "relaxed": 6, "with_hse06": 6, "whose_relaxation_ended_early": 0, "with_crystalline_order": 0}, "run_times": ["a learned potential's quench at 0.5 K/ps in LAMMPS, 4 melts to a run, 4 runs (400 atoms): 7,208 to 7,496 s each on 4 vCPUs (AMD EPYC).", "a learned potential's quench of 6 small cells in LAMMPS (81 atoms): 258 s on 4 vCPUs (AMD EPYC).", "r²SCAN-D3 relaxation, 6 runs (81 to 83 atoms): 94 to 303 s each on 16 vCPUs (Intel Xeon).", "r²SCAN-D3 single point, 6 runs (81 to 83 atoms): 13 to 29 s each on 16 vCPUs (Intel Xeon).", "HSE06 single point, 6 runs (81 to 83 atoms): 193 to 297 s each on 16 vCPUs (Intel Xeon)."]}